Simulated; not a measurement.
{"formula": "Lu2Mo3O12", "space_group": "C2/c", "property": "Bader charges", "method": {"name": "r²SCAN, with Bader's analysis of the density", "program": "our DFT code", "known_error": "In our tests on over 100 crystals, our DFT code's and VASP's mean charges of an element differed by 0.01 e in the median, and by about 0.3 e at most, in perchlorates, where our DFT code's match a calculation with all the electrons."}, "notes": ["Sites are numbered by element in the order of the structure's list, and are given only where an element's atoms differ by 0.05 e or more.", "A Bader charge is not an oxidation state: in a salt it's usually smaller, and in an alloy it also counts how the atoms share the space.", "Our own script averages the atoms' charges, and gives any maximum of the density on a bond between two like atoms of a non-metal or metalloid to those atoms.", "The remaining notes are on the crystal's structure and ground state.", "In a wide-gap oxide of Ti, V, Nb, Ta, Mo or W, the gap in r²SCAN is typically 0 to 15% below the measured edge of absorption, by our tests."], "structure": {"cell": {"a": 7.421, "b": 11.173, "c": 11.193, "beta": 109.12}, "sites": [["Lu", "8f", 0.1669, 0.123, 0.0902], ["Mo", "4e", 0, 0.8716, 0.25], ["Mo", "8f", 0.1492, 0.388, 0.5594], ["O", "8f", 0.0569, 0.4613, 0.9159], ["O", "8f", 0.0515, 0.2809, 0.4439], ["O", "8f", 0.1299, 0.207, 0.8934], ["O", "8f", 0.133, 0.0463, 0.457], ["O", "8f", 0.1729, 0.0381, 0.7205], ["O", "8f", 0.2348, 0.313, 0.7067]], "relaxed_in": "r²SCAN", "starting_structure": "a guess, made by putting other elements into another crystal's structure, and relaxing or resizing it with learned potentials"}, "values": {"mean_charges_e": {"Lu": 2.31, "Mo": 2.79, "O": -1.08}, "charges_of_unlike_sites_e": {"O1": -1.13, "O2": -0.98, "O3": -1.15, "O4": -1.17, "O5": -1.01, "O6": -1.05}, "mean_basin_volumes_Å3": {"Lu": 11.6, "Mo": 9.5, "O": 13.8}}, "ground_state": {"method": "r²SCAN", "program": "our DFT code", "energy_above_hull_meV_per_atom": 8, "magnetic_order": "none"}, "notes_on_the_results": {"notes": ["The remaining notes are on the crystal's structure and ground state.", "The crystal lies 8 meV per atom above another structure of this formula, one from the Materials Project in space group Pbcn."]}, "run_times": {"this_property": ["Our DFT code, r²SCAN single point with Bader charges (34 atoms, 96 k-points): 32 s on 16 vCPUs (AMD EPYC)."]}}